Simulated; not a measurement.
{"formula": "Ca2Ru2Ga3", "space_group": "C2/m", "property": "plasma frequency and Fermi velocity", "method": {"name": "r²SCAN", "program": "The DFT code and BoltzTraP2 26.3.1", "known_error": "In our tests on 28 metals, its plasma frequencies missed the measured ones by 13% in the median and were mostly too high, most of all in the magnets Fe and FeSn, at 1.7 and 2.6 times the measured."}, "notes": ["BoltzTraP2 interpolated the bands from 1102 irreducible k-points. The sums over the Fermi surface are at 300 K, without spin–orbit coupling. The plasma frequency is Drude's, unscreened. All electrons are taken to have one mean free path λ, which isn't calculated. Correlations that make electrons heavier are left out."], "values": {"plasma_frequency_eV": 3.34, "rms_fermi_velocity_1e5_m_per_s": 4.09, "resistivity_times_mean_free_path_1e-16_ohm_m2": 19.7, "lowest_plasma_frequency_eV": 2.14, "highest_plasma_frequency_eV": 4.49, "resistivity_times_mean_free_path_along_best_axis_1e-16_ohm_m2": 12.2, "resistivity_times_mean_free_path_along_worst_axis_1e-16_ohm_m2": 36.6}, "structure": {"cell": {"a": 10.57, "b": 3.894, "c": 7.454, "beta": 116.16}, "sites": [["Ca", "4i", 0.3599, 0, 0.2334], ["Ru", "4i", 0.3742, 0, 0.7947], ["Ga", "2a", 0, 0, 0], ["Ga", "4i", 0.1554, 0, 0.4447]], "relaxed_in": "r²SCAN", "starting_structure": "a calculated one from the Open Quantum Materials Database"}, "ground_state": {"method": "r²SCAN", "program": "dft", "energy_above_hull_meV_per_atom": 53, "magnetic_order": "none"}, "notes_on_the_results": {"notes": ["The plasma frequency is 4.49 eV along b, 2.94 at 19° from [101] and 2.14 at 3° from [10−1], with a root mean square of 3.34. On their own k-mesh, these sums have 0.50 states per eV and atom at the Fermi level.", "The resistivity times λ is 12.2 × 10⁻¹⁶ Ω m² along b, 22.9 at 21° from [101] and 36.6 along [10−1], with a harmonic mean of 19.7."]}, "run_times": {"this_property": ["r²SCAN single point with band energies, 5 runs (7 atoms, 384 k-points): from 9 s (bands at 144 k-points) to 16 s (bands at 320 k-points) on 16 vCPUs (AMD EPYC), summing to 63 s.", "BoltzTraP2, band interpolation and Boltzmann transport, 3 runs (7 atoms, 4 bands): from 4 s (144 irreducible k-points) to 7 s (1,102 irreducible k-points) on 4 vCPUs (AMD EPYC), summing to 15 s.", "Together these used 18 vCPU-minutes."]}}